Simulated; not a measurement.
{"formula": "Al(OH)2Cl·2H2O", "space_group": "C2/c", "property": "relaxed structure and formation energy", "method": {"name": "r²SCAN+rVV10", "program": "dft", "known_error": "On molecular and organic crystals with hydrogen in our tests, none with a Hubbard U, it put 14 formation energies 0.1 eV per atom below their measured enthalpies, and made volumes 5% too small, on average. Its competing phases and elements may have used any of our builds. Put on one zero, their energies agreed within 0.13 meV per atom in nine of ten, but about one magnetic run in fifty ended in another state."}, "notes": ["A learned potential took the relaxation's first steps, and DFT finished it. No distortion of lower symmetry was looked for, except any that an order of spins or orbitals brings, so the crystal may be unstable against one.", "The hull is built from a list of measured and predicted phases of these elements, in the same method. Most of those were relaxed by a learned potential and then loosely by DFT, which in a few left the potential's cell as it was.", "The formation energy leaves out zero-point energy, which matters with so much hydrogen.", "A label such as O1 counts that element's sites, in the structure's order.", "The formation energy is relative to fcc Al, O₂ molecules, H₂ molecules and Cl₂ molecules.", "Our list of phases has no other structure of this formula, so none was compared.", "The gap in r²SCAN+rVV10 is typically 20 to 30% too narrow, by our tests."], "structure": {"cell": {"a": 8.731, "b": 13.145, "c": 5.123, "beta": 124.44}, "sites": [["Al", "4e", 0, 0.0506, 0.25], ["O", "8f", 0.1399, 0.0399, 0.6851], ["O", "8f", 0.1503, 0.1643, 0.2704], ["H", "8f", 0.0905, 0.2166, 0.1055], ["H", "8f", 0.232, 0.3498, 0.704], ["H", "8f", 0.2492, 0.0769, 0.8428], ["Cl", "4e", 0, 0.6647, 0.25]], "relaxed_in": "r²SCAN+rVV10", "before_relaxation": {"source": "a calculated one from the Alexandria database", "space_group": "C2/c", "cell": {"a": 8.761, "b": 13.434, "c": 5.193, "beta": 124.06}, "sites": [["Al", "4e", 0, 0.0503, 0.25], ["O", "8f", 0.1406, 0.0385, 0.6812], ["O", "8f", 0.1488, 0.1638, 0.2626], ["H", "8f", 0.0875, 0.2159, 0.1002], ["H", "8f", 0.233, 0.3491, 0.7152], ["H", "8f", 0.2493, 0.0755, 0.8381], ["Cl", "4e", 0, 0.6654, 0.25]]}}, "values": {"formation_energy_eV_per_atom": -1.545, "energy_above_hull_meV_per_atom": 8, "cohesive_energy_eV_per_atom": 4.08, "band_gap_eV": 5.79, "gap_is_direct": false, "least_direct_gap_eV": 5.82, "density_g_per_cm3": 1.81, "volume_Å3_per_atom": 10.1, "magnetic_order": "none", "dimensions_of_bonding": 1, "is_polar": false, "nearest_neighbours_Å": {"O–H": 0.96, "Al–O": 1.84, "H–Cl": 2.18}, "neighbours": {"Al": "6 O (2 at 1.84, 2 at 1.86 and 2 at 1.95 Å) [AlO₆ octahedron, angles 78 to 101°]", "O1": "1 H at 0.96 Å and 2 Al at 1.84 and 1.86 Å (Al–O–Al 102°)", "O2": "2 H at 0.98 Å (105° apart) and 1 Al at 1.95 Å", "H1 and H2": "1 O at 0.98 Å, facing 1 Cl at 2.18 Å (O–H···Cl 160 to 171°)", "H3": "1 O at 0.96 Å, facing 1 Cl at 2.30 Å (O–H···Cl 175°)", "Cl": "4 H at 2.18 Å"}, "shortest_distances_of_other_pairs_Å": {"Al–Al": 2.89}, "lowest_mixture_of_other_formulas": [{"formula": "AlCl3·6H2O", "space_group": "R-3c", "share_of_atoms": 0.611, "formation_energy_eV_per_atom": -1.316, "structure_is_from": "the Materials Project"}, {"formula": "Al(OH)3", "space_group": "P2_12_12_1", "share_of_atoms": 0.389, "formation_energy_eV_per_atom": -1.926, "structure_is_from": "the Materials Project"}], "energy_above_that_mixture_meV_per_atom": 8}, "measured": ["Measured at an unlisted temperature: a = 8.782 Å, b = 13.214 Å, c = 5.128 Å and β = 123.80° (Sun et al., Dalton Transactions, 2013; COD 7023154). The relaxed volume is 1.9% smaller. In the measured cell, the relaxed fractional coordinates put every atom but H within 0.06 Å of its measured place, and every H within 0.40 Å. A measured place of H is often rough, above all where it was found with X-rays, which hardly see H and put it too near the atom that it is bonded to.", "Measured: volume 10.30 Å³/atom (296 K, diffraction)."], "notes_on_the_results": {"notes": ["Through its 6 O, Al shares edges with 2 Al. That count leaves out Cl.", "The strongest bonds, judged by their lengths, form chains and single Cl atoms, and the shortest contact between those is H–Cl at 2.18 Å. Between atoms other than H it is O–O at 3.00 Å.", "The Al(OH)₃ in the mixture lies 12 meV per atom below a measured form, which is in space group P2_1/c (COD 1200016).", "The relaxed crystal is itself among the listed phases, one from the Materials Project, and the Materials Project or the COD lists a sample in its space group.", "No moments survive from a start with parallel spins.", "The band gap is indirect, from the zone-boundary point k = (0.5, 0.5, −0.5) to Γ. The least direct gap lies at Γ. Here k is in the reciprocal axes of the conventional cell."]}, "run_times": {"relaxation_and_ground_state": ["The learned potential PET-MAD, first guess at the structure, which DFT may not use (24 atoms): 24 s on 4 vCPUs (AMD EPYC).", "r²SCAN+rVV10 single point (24 atoms, 45 k-points, spin-polarised): 13 s on 16 vCPUs (Intel Xeon).", "r²SCAN+rVV10 relaxation, 2 runs (24 atoms): 16 s (45 k-points, 9 steps) and 20 s (160 k-points, 2 steps) on 16 vCPUs (Intel Xeon).", "r²SCAN+rVV10 single point with band energies, 2 runs (24 atoms, 45 k-points): 7 s (bands at 97 k-points) and 7 s (bands at 12 k-points) on 16 vCPUs (Intel Xeon).", "Together these used 18 vCPU-minutes."]}}